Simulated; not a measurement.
{"formula": "BaInMoF6", "space_group": "P-3", "property": "band gap and magnetic moments under pressure", "method": {"name": "r²SCAN+U (U = 2.7 eV on Mo), from cells of slightly less and more volume with the shape and atoms relaxed, at 0 K", "program": "dft", "known_error": "In our tests of r²SCAN on nine mostly stiff crystals without moments, the gap's dE/d ln V was on average 1.0 eV from the measured one and its dE/dP 7 meV per GPa, though a soft crystal's error per GPa can be many times that, and those tests say nothing of a magnet's slopes."}, "notes": ["The remaining notes are on the crystal's structure and ground state.", "The gap in r²SCAN+U may be too narrow, but a U on Mo or W can also open a gap in a crystal that is really a metal.", "r²SCAN+U can choose the wrong magnetic order, or give one to a crystal that really has none."], "caution": "The crystal's structure or ground state is in some doubt; see the notes after the results.", "structure": {"cell": {"a": 6.639, "c": 8.344}, "sites": [["Ba", "2d", "1/3", "2/3", 0.1918], ["In", "1a", 0, 0, 0], ["In", "1b", 0, 0, 0.5], ["Mo", "2d", "1/3", "2/3", 0.749], ["F", "6g", 0.0422, 0.3982, 0.6405], ["F", "6g", 0.0895, 0.6812, 0.8955]], "relaxed_in": "r²SCAN+U (U = 2.7 eV on Mo)", "starting_structure": "a calculated one from the Alexandria database"}, "values": {"gap_slope_with_pressure_meV_per_GPa": -179, "gap_slope_with_log_volume_eV": 3.47, "least_direct_gap_slope_with_log_volume_eV": 5.88, "log_moment_slope_with_log_volume": 0.0, "hydrostatic_bulk_modulus_GPa": 19.4}, "ground_state": {"method": "r²SCAN+U", "program": "dft", "energy_above_hull_meV_per_atom": 111, "band_gap_eV": 2.61, "magnetic_order": "antiferromagnetic", "kind_of_order_is_decided_in_this_method": false}, "notes_on_the_results": {"notes": ["With 2% less and more volume (steps of 0.02 in ln V), and the shape and atoms relaxed, in the same magnetic order, the pressure changes by +0.41 and −0.37 GPa, which is a bulk modulus of 19.4 GPa. Each 1% of volume changes a by −0.02% and c by 1.05%.", "The r²SCAN+U gap changes by −73 meV when squeezed and by +66 meV when stretched, so dE/d ln V is 3.47 eV and dE/dP is −179.1 meV per GPa.", "The least direct gap changes by −128 meV when squeezed and by +107 meV when stretched, so its dE/d ln V is 5.88 eV and its dE/dP is −303.5 meV per GPa.", "The integral of the spin density's size, which is 0.34 μB per atom, changes by −0.01% when squeezed and by +0.01% when stretched, so d ln m/d ln V is 0.00.", "The remaining notes are on the crystal's structure and ground state.", "The crystal's relaxation began in space group P-31c with 18 atoms in the primitive cell, and didn't keep that symmetry.", "The lowest calculated mixture of competing phases rests on the fitted energy of Mo, with which that metal's compounds are usually off by 0.1 eV for each of its atoms, and seldom by over 0.3. Alloys and other metal-rich compounds of Mo are left out in r²SCAN+U, and one of them might lower the mixture.", "The magnetic order is undecided, since the lowest states are too close to rank with confidence.", "The gap depends on the order: in r²SCAN+U and on the same k-points, another state, with a net moment of 3.0 μB per formula unit, has a gap that is 0.16 eV narrower."]}, "run_times": {"this_property": ["r²SCAN+U relaxation in a fixed cell, 5 runs (36 atoms, 75 k-points, spin-polarised): from 43 s (1 step) to 2.1 min (5 steps) on 16 vCPUs (AMD EPYC), summing to 7.2 min.", "r²SCAN+U single point, 2 runs (18 atoms, 150 k-points, spin-polarised): 19 to 21 s each on 16 vCPUs (AMD EPYC).", "r²SCAN+U single point with band energies, 3 runs (18 atoms, 150 k-points, bands at 18 k-points, spin-polarised): 20 to 24 s each on 16 vCPUs (AMD EPYC), summing to 68 s.", "Together these used 2.4 vCPU-hours."]}}